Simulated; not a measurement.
{"formula": "KTaP2O6(P2O7)", "space_group": "P2_12_12_1", "property": "point defect", "of": {"defect": "interstitial H"}, "method": {"name": "HSE06 supercell at one k-point, with the atoms held where r²SCAN left them after a search in PBEsol, and corrected for its size", "program": "VASP 6.6.1, with our DFT code for the band gap and the permittivities, and pydefect 0.10.1 for the correction"}, "notes": ["Charges from +1 to −1 were calculated, in a supercell of 152 atoms whose images lie 11.0 Å apart. There, at one mean-value k-point, away from Γ, VASP relaxed eleven defect structures with PBEsol, and then, with r²SCAN, the best at each charge that the defect held. A relaxation stops, often at its first step in the second functional, once it is predicted to gain under 4 meV more in the first or 8 meV in the second, and that gain is counted. One that runs out of steps may have up to 50 meV left. The size correction (after Kumagai and Oba) uses a static permittivity of 6.5 to 8.0 by axis.", "Only its likeliest places were calculated, so a lower one may have been missed. Only the nearest neighbours are listed, so longer bonds may be left out.", "In such a compound of Ta, HSE06's gap may be too wide as well as too narrow, and the levels' depths err with it.", "The remaining notes are on the crystal's structure and ground state.", "In a wide-gap oxide of Ti, V, Nb, Ta, Mo or W, the gap in r²SCAN is typically 0 to 15% below the measured edge of absorption, by our tests.", "With spin–orbit coupling a gap in r²SCAN is usually too narrow, so it needn't be nearer the real one than the gap without."], "caution": "The crystal's structure or ground state is in some doubt; see the notes after the results.", "structure": {"cell": {"a": 7.072, "b": 8.453, "c": 17.972}, "sites": [["K", "4a", 0.2402, 0.2006, 0.024], ["Ta", "4a", 0.2273, 0.7812, 0.7906], ["P", "4a", 0.0587, 0.7868, 0.073], ["P", "4a", 0.0803, 0.3921, 0.5729], ["P", "4a", 0.0992, 0.8418, 0.3207], ["P", "4a", 0.0984, 0.4005, 0.8344], ["O", "4a", 0.0083, 0.2688, 0.5119], ["O", "4a", 0.0052, 0.8328, 0.8542], ["O", "4a", 0.042, 0.557, 0.5543], ["O", "4a", 0.0523, 0.8414, 0.4], ["O", "4a", 0.0683, 0.3005, 0.2317], ["O", "4a", 0.0833, 0.8321, 0.7022], ["O", "4a", 0.0989, 0.399, 0.9158], ["O", "4a", 0.1168, 0.2394, 0.3828], ["O", "4a", 0.1346, 0.563, 0.7976], ["O", "4a", 0.15, 0.9361, 0.0919], ["O", "4a", 0.185, 0.9974, 0.2905], ["O", "4a", 0.1978, 0.6384, 0.0787], ["O", "4a", 0.2436, 0.7075, 0.2961]], "relaxed_in": "r²SCAN", "starting_structure": "a calculated one from the Materials Project"}, "values": {"host_band_gap_eV": 5.43, "stable_charges": [1, -1], "further_charges_may_be_stable": true, "transition_levels": [{"charges": "+1/-1", "above_valence_band_eV": 4.67, "below_conduction_band_eV": 0.76}]}, "ground_state": {"method": "r²SCAN", "program": "our DFT code", "energy_above_hull_meV_per_atom": 0, "magnetic_order": "none"}, "notes_on_the_results": {"notes": ["VASP then ran HSE06 on three of the defect's structures and on the perfect cell, with the atoms held. Those are the states that were stable in r²SCAN or might become so, and the hybrid hasn't tested any other charge. The valence-band top is the perfect cell's highest level, moved by r²SCAN's step from its k-point to the true top, and the gap of 5.4 eV is HSE06's by our DFT code. These values leave out spin–orbit coupling, which narrows the ground state's gap by 0.11 eV.", "As the Fermi level rises through the gap, the defect's charge goes from +1 to −1. (+1/−1) lies 4.67 eV above the valence-band top and 0.76 eV below the conduction-band bottom. It takes more than one electron at once, but there the charge 0 lies 0.00 eV higher, so near that a negative U isn't shown.", "Counting from the valence-band top, the study from r²SCAN's energies, in the same gap, has (+1/0) at 3.95 eV; (0/−1) unsettled at 5.19 eV. That study's energy at a charge of 0 isn't plain r²SCAN's, whose self-interaction tends to spread a carrier. The trapped electron's energy is taken from its orbital, as calculated in the same structure without that carrier.", "At a charge of +1, it has 2 O at 1.11 to 1.35 Å. At a charge of −1, it has 1 P at 1.42 Å.", "With self-interaction taken out, the study in r²SCAN traps an electron 1.49 eV from the conduction-band bottom, at a charge of 0. Methods can differ by half an eV or more on such a carrier, even on one structure.", "The remaining notes are on the crystal's structure and ground state.", "The ground state's band edges weren't searched for again with spin–orbit coupling, so its gap with that may be too wide."], "on_the_method": {"known_error": "This sort of defect wasn't checked systematically, but donors' levels deeper than 0.1 eV were 0.3 eV from measured ones on average, and anion vacancies' 0.5 eV."}}, "run_times": {"this_property": ["Our DFT code, HSE06 single point with band energies (76 atoms, 9 k-points, bands at 1 k-point): 7.1 min on 32 vCPUs (AMD EPYC).", "Our DFT code, r²SCAN single point with band energies (76 atoms, 16 k-points, bands at 4 k-points): 94 s on 16 vCPUs (Intel Xeon).", "Our DFT code, r²SCAN DFPT Γ-point phonons, permittivity and Born charges with their ground state (76 atoms, 8 k-points, further k-points of its own for the field's response): 23 min on 16 vCPUs (Intel Xeon).", "pydefect, finite-size charge corrections, 21 runs: 2 to 3 s each on 4 vCPUs, summing to 48 s.", "Its runs, timed or not, include those on the perfect crystal, and the semilocal search for the defect's structures."]}}